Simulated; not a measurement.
{"formula": "MgCoSb", "space_group": "R-3m", "property": "magnetic ground state among collinear orders", "method": {"name": "r²SCAN", "program": "dft", "known_error": "On metals of V to Ni other than oxides and halides in our tests, it told rightly whether a magnet has a net moment or is an antiferromagnet in 82 of 96, made strong magnets' net moments 14% too large on average, and gave moments to 13 of 22 that have no magnetic order. Its competing phases and elements may have used any of our builds. Put on one zero, their energies agreed within 0.13 meV per atom in nine of ten, but about one magnetic run in fifty ended in another state."}, "notes": ["The moments are spins alone, and a site's is that within a sphere whose radius is about 0.4 of its atom's shortest bond.", "A label such as Sb2 counts that element's sites, in the structure's order.", "The values with spin–orbit coupling rest on a further run, with no atom moved and the spins started along c. All the others leave it out.", "r²SCAN puts the magnetic metals Cr, Fe and Co too low in energy beside many of their compounds, so one that has been made can seem unstable, most of all where that element is among its competing phases.", "Plain r²SCAN's moments in the antiferromagnetic metals that we tested were about right where the measured ones are large, but 1 to 2 μB too high where those are about 2 μB or less. Plain r²SCAN also gives moments, small or large, to many metals that have no magnetic order."], "caution": "Some of these results are doubtful; see the notes after them.", "values": {"magnetic_order": "antiferromagnetic", "kind_of_order_is_decided_in_this_method": true, "net_moment_μB_per_formula_unit": 0.0, "site_moments_μB": {"Co": [1.12, -1.12], "Sb2": [0.06, -0.06]}, "with_spin_orbit": {"sizes_of_spin_moments_μB": {"Co": 1.12}}, "without_it_on_the_same_k_points": {"sizes_of_spin_moments_μB": {"Co": 1.12}}, "list_of_orders": [{"order": "the ground state's order (spins opposed in 1/3 of the Co–Co pairs at 2.84 Å and none at 5.26 Å)", "energy_meV_per_magnetic_atom": -38}, {"order": "spins opposed in 2/3 of the Co–Co pairs at 2.84 Å and none at 5.26 Å", "energy_meV_per_magnetic_atom": -32}, {"order": "spins opposed in 1/3 of the Co–Co pairs at 2.84 Å and all at 5.26 Å (0.7 μB on Co)", "energy_meV_per_magnetic_atom": -12.3}, {"order": "spins opposed in 2/3 of the Co–Co pairs at 2.84 Å and all at 5.26 Å (0.7 μB on Co)", "energy_meV_per_magnetic_atom": -2.6}, {"order": "spins opposed in all of the Co–Co pairs at 2.84 Å and all at 5.26 Å (0.4 μB on Co)", "energy_meV_per_magnetic_atom": -0.9}, {"order": "parallel spins (0.2 μB on Co)", "energy_meV_per_magnetic_atom": 0}]}, "structure": {"cell": {"a": 4.318, "c": 20.074}, "sites": [["Mg", "6c", 0, 0, 0.2382], ["Co", "6c", 0, 0, 0.3699], ["Sb", "3a", 0, 0, 0], ["Sb", "3b", 0, 0, 0.5]], "relaxed_in": "r²SCAN", "starting_structure": "a calculated one from the Alexandria database"}, "ground_state": {"method": "r²SCAN", "program": "dft", "energy_above_hull_meV_per_atom": 165}, "notes_on_the_results": {"notes": ["By their coarse meshes of k-points, the list's energies can be several meV off.", "Another structure of this formula, one from Alexandria in space group P4/nmm, lies 68 meV per atom below the crystal.", "Spins are opposed in 1/3 of the Co–Co pairs at 2.89 Å. The spins form (101) layers 1.0 to 2.7 Å apart, two up and two down.", "This is the lowest state found from ten collinear starts. The list's distances and energies, per Co, are from rougher runs with fewer k-points, on the structure relaxed from parallel spins. With the two compared states relaxed and with the full k-points, this state lies 50 meV per Co below parallel spins. The list leaves out further states, from −0.9 up.", "In its magnetic order, a distortion strains the crystal by up to 0.3% and shifts atoms by up to 0.02 Å, which is averaged out in the structure that is given."]}}